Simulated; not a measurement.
{"property": "capture of carriers at a defect's level", "host": "monoclinic HfO₂", "formula": "HfO2", "space_group": "P2_1/c", "defect": "Lu on a site of Hf next to N on a site of O", "symbol": "Lu_Hf–N_O", "level": "(-1/-2)", "lies_on": "site 1 of O's 2 kinds (4 Hf at a mean 2.20 Å in the crystal)", "method": "Every value is calculated by DFT, and not measured, in our plane-wave PAW DFT code. Each is under its method's name: the screened hybrid HSE06; DD-r²SCAN, which is r²SCAN with a share of 1/ε∞ = 0.22 of unscreened exact exchange; the middle-range hybrid HISS; or plain r²SCAN, whose gap is too narrow. The cell has 144 sites, on r²SCAN's lattice, with one mean-value k-point and smooth cutoffs centred on 510 eV (HSE06 and HISS) and 540 eV (DD-r²SCAN and r²SCAN). Each charge's start came from a search of many sites, shapes and spins in r²SCAN and HSE06, on an earlier build. HSE06 relaxed those starts. To find two states that a downhill path joins, one charge's structure is then given the other charge and relaxed. Each method relaxed both states at those spins, and followed each along the line through the minima, with closed shells kept unpolarised. Lower electronic states were searched for at both minima's structures, and not at the other points. The points take a looser SCF tolerance than the default, which moved a test's energy by under 0.2 meV. Where the carrier leaves its orbital on the defect, the difference of the two curves is extended as a straight line. Levels have Kumagai and Oba's correction (Phys. Rev. B 89, 195205), and count from that method's own band edges. The ions beyond the cell are added, as a second vibration that a point charge displaces, to the relaxation energies, Huang–Rhys factors, light, barriers and cross-sections. Cross-sections follow Alkauskas, Yan and Van de Walle (Phys. Rev. B 90, 075202), on each method's anharmonic curves. All take HSE06's electron–phonon coupling with the bands within 26 meV of the edge, uncorrected for the cell's charge, and a point charge's Sommerfeld factor at HSE06's harmonic mean mass. That analysis is by our own code. There is no spin–orbit coupling, dispersion term, vibrational entropy or narrowing of the gap by vibrations.", "lab_check": {"result": "This kind missed most of the marks that were set before it was compared with measurements. Only its levels passed. The figures are HSE06's, mostly for Si, Ge and GaN, and no gate oxide or silicon nitride was checked.", "levels": "Passed in HSE06 and DD-r²SCAN, and missed in the other two. 55 of 57 were found, and missed by 0.13 eV on average (10% of the gap), and by up to 0.67. DD-r²SCAN's missed by 0.13, HISS's by 0.18 and r²SCAN's by 0.28. Differences within a host missed by 0.14 eV, which is 90% of their mean size, though those over 0.2 eV had the right sign in 93% of pairs. The only three in oxides (Ga₂O₃ and ZnO) were all about 0.4 eV too shallow (34 to 71% of their depth). HSE06's gaps of GaN and AlN are 8% too narrow, and the other hybrids' 5 to 16% too wide. Oxides' gaps may be further off.", "relaxation_energies": "Missed. 20 were too large by 0.17 eV on average (53% of the measured mean), as an offset and not a factor, and the other hybrids' were larger still. In GaN about 0.07 eV of that comes from how the measured ones are defined. Changes within a host were good to 28%, and those over 0.1 eV had the right sign in 96% of pairs. Ten phonon energies were 37% too low, largely as they leave out the ions beyond the cell.", "light": "Missed. All 16 energies were too low, by 0.45 eV on average (17%; DD-r²SCAN's missed by 12% and HISS's by 11%) and by up to 1.3 in ZnO, though changes over 0.2 eV within a host all had the right sign. Ten widths in GaN were within 11% on average, but their order was unreliable.", "cross_sections": "Missed badly. 30 of 44 got a value. The 16 that release under three times their relaxation energy were off by a median factor of 10, and by up to 10⁵. The other 14 were off by a median factor of about 6,000, and by up to 10¹⁰ or more, nearly all too low, as were all 7 at attractive centres.", "barriers": "Missed. The cross-sections' own had a value for only 11, which missed by 0.02 eV on average, or as much as their size. Of the 16 classical barriers on the curves, 8 were under 0.1 eV, and the rest were 0.12 to 2.3 eV. So a high barrier or a small cross-section here doesn't show that the real capture is slow."}, "known_error": "A random sample, of 69 levels of 25 defects, was repeated in HSE06 in a cell about twice as large, at one k-point. In gaps over 2 eV the levels moved by 0.3% of the gap on average, the relaxation energies by 1.5% of their mean and the barriers by 5% of theirs. In narrower gaps those were 1.3%, 7% and 27%, the last mostly in a few cases. Cross-sections typically moved under twofold, but at worst by over 10⁵ (in Ge). By the later, fuller set of those repeats, about one in nine distances between the minima, and one in seven Huang–Rhys factors, moved by 10% or more. Searching 26 crossings in all coordinates changed their barriers by about 20% of their mean, and lowered 5 by over 0.1 eV. In a small cell, VASP's HSE06 repeated 172 sums of the two relaxation energies to 0.3% of their mean in the wider gaps, and to 0.5% in the narrower. In one more it ended in another electronic state, and was 55% higher. A barrier that rests on an extended curve is rough. Searching 61 defects again, with three times the random moves, found a lower state at 7 of their 183 stable charges (4%).", "definitions": "Q is the mass-weighted distance along the straight line from the higher charge's minimum (x = 0) to the lower's (x = 1). A charge's relaxation energy is its energy at the other's structure above its own minimum. Its phonon energy is from the cell's curvature along Q about that minimum, and its Huang–Rhys factor counts the phonons in its relaxation. A barrier on the curves is the least classical energy at which the two states meet, with the carrier at its band's edge. Tunnelling or a crossing off the line can make a real activation energy far lower, and a repulsive centre's field adds to it. Marcus's is (released − λ)²/4λ, for the mean relaxation energy λ, where the two are within twofold. A capture is inverted if it releases more than the final charge's relaxation energy. Light's energies are vertical ones, between the level and that band's edge. They're given where they lie in the gap and both charges keep the carrier on the defect, and don't show that it glows. A width is at half height, for a Gaussian. It takes one vibration along the line for all those in the cell, and so is narrower than they would give wherever soft and stiff ones both take part. A cross-section is for direct capture by many phonons alone, into one final structure, and is the coefficient over √(3kT/m), with the density-of-states mass. It leaves out capture through excited or hydrogen-like states, other vibrations, Auger capture and light, so a real one can be far larger. The carrier is taken to be in its band, though many oxides trap holes by themselves. A host's atom between the sites, with an empty site beside it, has sometimes just swung aside by about 1 Å, with its bonds whole. A small v is a vacancy.", "notes_with_values_in_HSE06_unless_they_name_another_method": ["In this host HSE06 traps a hole with no defect, about 0.11 eV from its band's edge. So a defect binds one only by as much as its level is deeper than that.", "Some of these results are doubtful; see the notes after them."], "band_gap_eV": {"HSE06": 5.72, "DD-r²SCAN": 6.58, "HISS": 6.58, "r²SCAN": 4.59}, "level_above_valence_band_eV": {"HSE06": 1.74, "DD-r²SCAN": 2.26, "HISS": 2.39, "r²SCAN": 1.07}, "distance_between_the_minima_u½Å": {"HSE06": 2.95, "DD-r²SCAN": 2.98, "HISS": 3.02, "r²SCAN": 2.74}, "longest_move_of_an_atom_Å": {"HSE06": 0.13, "DD-r²SCAN": 0.13, "HISS": 0.12, "r²SCAN": 0.12}, "part_of_each_relaxation_energy_from_ions_beyond_the_cell_eV": 0.28, "states": [{"charge": -1, "net_spin_μB": 1, "structure_in_HSE06": "One Lu lies on a 7-fold site of Hf, with 6 O at 2.13 to 2.32 Å and 1 N at 2.35 Å. One N lies on a 4-fold site of O, with 3 Hf at 2.11 to 2.26 Å, 1 Lu at 2.35 Å and 3 O at 2.44 to 2.67 Å. Those two atoms are 2.35 Å apart.", "relaxation_energy_eV": {"HSE06": 1.07, "DD-r²SCAN": 1.13, "HISS": 1.2, "r²SCAN": 0.85}, "phonon_energy_meV": {"HSE06": 28, "DD-r²SCAN": 28, "HISS": 29, "r²SCAN": 27}, "Huang_Rhys_factor": {"HSE06": 32.0, "DD-r²SCAN": 34.0, "HISS": 36.0, "r²SCAN": 25.0}}, {"charge": -2, "net_spin_μB": 0, "structure_in_HSE06": "One Lu lies on a 7-fold site of Hf, with 6 O at 2.15 to 2.35 Å and 1 N at 2.27 Å. One N lies on a 4-fold site of O, with 3 Hf at 2.06 to 2.13 Å, 1 Lu at 2.27 Å and 2 O at 2.55 to 2.59 Å. Those two atoms are 2.27 Å apart.", "relaxation_energy_eV": {"HSE06": 1.19, "DD-r²SCAN": 1.23, "HISS": 1.28, "r²SCAN": 1.06}, "phonon_energy_meV": {"HSE06": 30, "DD-r²SCAN": 31, "HISS": 31, "r²SCAN": 30}, "Huang_Rhys_factor": {"HSE06": 33.0, "DD-r²SCAN": 34.0, "HISS": 35.0, "r²SCAN": 29.0}}], "electron_capture": {"reaction": "Lu_Hf–N_O(-1) + e⁻ → Lu_Hf–N_O(-2)", "centre": "repulsive", "energy_released_eV": {"HSE06": 3.98, "DD-r²SCAN": 4.32, "HISS": 4.18, "r²SCAN": 3.52}, "Marcus's_barrier_eV": {"HSE06": 1.8, "DD-r²SCAN": 2.08, "HISS": 1.75, "r²SCAN": 1.71}, "emitted_light_eV": {"HSE06": 2.79, "DD-r²SCAN": 3.09, "HISS": 2.91, "r²SCAN": 2.45}, "its_width_at_0_K_eV": {"HSE06": 0.53, "DD-r²SCAN": 0.54, "HISS": 0.54, "r²SCAN": 0.51}, "absorbed_light_that_frees_the_carrier_eV": {"HSE06": 5.05, "DD-r²SCAN": 5.45, "HISS": 5.39, "r²SCAN": 4.37}, "doubts_on_the_cross_section": "In HSE06 the capture releases over three times its relaxation energy, where one vibration gives far too little, and other routes usually take over.", "direct_multiphonon_cross_section_at_300_K_cm²": {"HSE06": "under 1e-24", "DD-r²SCAN": "under 1e-24", "HISS": "under 1e-24", "r²SCAN": "under 1e-24"}, "in_HSE06": {"coupling_eV_per_u½Å": 0.0085, "coupling_taken_at": "Lu_Hf–N_O(-2)", "Sommerfeld_factor_at_300_K": 0.009}}, "hole_capture": {"reaction": "Lu_Hf–N_O(-2) + h⁺ → Lu_Hf–N_O(-1)", "centre": "attractive", "energy_released_eV": {"HSE06": 1.74, "DD-r²SCAN": 2.26, "HISS": 2.39, "r²SCAN": 1.07}, "barrier_rests_on_an_extended_curve_in": "DD-r²SCAN, HISS and r²SCAN", "barrier_on_the_curves_eV": {"r²SCAN": 0.02}, "Marcus's_barrier_eV": {"HSE06": 0.08, "DD-r²SCAN": 0.25, "HISS": 0.27, "r²SCAN": 0.0}, "emitted_light_eV": {"HSE06": 0.67, "DD-r²SCAN": 1.13, "HISS": 1.19, "r²SCAN": 0.22}, "its_width_at_0_K_eV": {"HSE06": 0.48, "DD-r²SCAN": 0.5, "HISS": 0.52}, "absorbed_light_that_frees_the_carrier_eV": {"HSE06": 2.93, "DD-r²SCAN": 3.49, "HISS": 3.67, "r²SCAN": 2.13}, "doubts_on_the_cross_section": "With the coupling at Lu_Hf–N_O(-2) instead, HSE06 gives 4.5e-18 cm². An attractive centre often captures much faster through its hydrogen-like states. A value over 1.4e-14 cm² passes what s-wave scattering allows at 300 K, so it only shows that the capture is very fast.", "direct_multiphonon_cross_section_at_300_K_cm²": {"HSE06": 5.5e-15, "DD-r²SCAN": 4.8e-17, "HISS": 4.4e-17, "r²SCAN": 8.9e-14}, "its_range_among_the_hybrids_in_decades": 2.1, "in_HSE06": {"coupling_eV_per_u½Å": 0.012, "coupling_taken_at": "Lu_Hf–N_O(-1)", "Sommerfeld_factor_at_300_K": 30.0, "coefficient_at_300_K_cm³_per_s": 3.6e-08, "cross_section_cm²": {"150 K": 5.6e-15, "450 K": 6.7e-15}, "its_activation_energy_near_300_K_eV": 0.01}}, "agreement_between_methods": {"the_level_lies": {"in the gap's lower half": "HSE06, DD-r²SCAN, HISS and r²SCAN"}, "the_lower_barrier_on_the_curves_is": {"the hole's": "HSE06, DD-r²SCAN, HISS and r²SCAN"}, "the_electron's_capture_is": {"inverted": "HSE06, DD-r²SCAN, HISS and r²SCAN"}, "the_hole's_capture_is": {"inverted": "HSE06, DD-r²SCAN, HISS and r²SCAN"}, "range_of_λ_among_the_hybrids_as_percent_of_its_mean": 9}, "atoms_in_HSE06": {"orbital_that_takes_the_carrier": "By Löwdin's projections at x = 0.5 and one k-point, which can make like atoms differ, it has 59% on N1 (mostly p) and 7% on O7 (mostly p), and 1% on the half of the atoms that is furthest from the defect.", "bonds_and_near_distances_that_change_most_Å_from_-1_to_-2": ["Hf3–N1 2.265 → 2.133", "Hf2–N1 2.200 → 2.079", "O11–Hf1 2.136 → 2.217", "Hf4–O7 2.247 → 2.167", "Lu1–N1 2.348 → 2.269", "Hf3–O10 2.120 → 2.191"], "columns": "atom | place at x = 0, in Å from the defect's middle | move to x = 1, in Å | moments at x = 0 and 1, in μB | Bader charges likewise", "nearest_atoms": ["Lu1 | 0.55 0.81 -0.64 | -0.04 -0.03 0.06 | 0.05 0.00 | 2.22 2.21", "N1 | -0.55 -0.81 0.64 | -0.06 0.04 -0.03 | 0.65 0.00 | -1.36 -1.79", "Hf1 | 0.13 -2.21 2.07 | -0.05 0.06 -0.09 | 0.02 0.00 | 2.72 2.70", "O1 | 1.74 2.44 -1.35 | -0.01 0.00 0.00 | 0.01 0.00 | -1.36 -1.36", "O2 | 2.38 -0.25 -0.30 | 0.00 0.00 0.00 | 0.00 0.00 | -1.36 -1.36", "Hf2 | -2.12 0.41 1.59 | 0.05 -0.03 -0.05 | 0.03 0.00 | 2.74 2.70", "O3 | -0.16 -0.67 -2.13 | 0.02 -0.01 0.01 | 0.00 0.00 | -1.41 -1.41", "O4 | 1.29 1.48 1.38 | 0.04 0.06 0.00 | 0.02 0.00 | -1.36 -1.36", "Hf3 | -1.69 -1.73 -1.09 | 0.04 0.00 0.09 | 0.05 0.00 | 2.74 2.71", "O5 | -1.09 1.98 0.43 | -0.01 0.06 0.01 | 0.02 0.00 | -1.41 -1.42", "O6 | -0.63 1.93 -2.30 | -0.01 -0.01 0.01 | 0.00 0.00 | -1.41 -1.42", "O7 | -1.04 -3.19 0.38 | 0.00 -0.13 -0.02 | 0.09 0.00 | -1.37 -1.41", "O8 | -2.88 -0.25 -0.32 | -0.05 -0.01 -0.01 | 0.01 0.00 | -1.36 -1.36", "O9 | -0.98 -0.63 3.27 | 0.00 -0.01 0.00 | 0.00 0.00 | -1.41 -1.41", "O10 | -2.47 -1.06 -2.95 | 0.00 0.02 0.04 | 0.01 0.00 | -1.36 -1.36", "O11 | 0.87 -2.84 3.97 | -0.01 0.01 -0.03 | 0.00 0.00 | -1.37 -1.37", "Hf4 | -2.11 -4.76 1.58 | 0.01 -0.01 -0.01 | 0.00 0.00 | 2.77 2.77"]}, "curves_in_HSE06": {"columns": "x | Q in u½Å | the cell's energy in eV above its own minimum, of Lu_Hf–N_O(-1) | of Lu_Hf–N_O(-2). Brackets mark a point that the curve leaves out, as one charge's electrons are changing their state there or before it, and a dash one that wasn't obtained.", "points": ["-1.84 | -5.43 | 2.596 | 6.586", "-1.34 | -3.96 | 1.396 | 4.623", "-0.87 | -2.58 | 0.597 | 3.040", "-0.42 | -1.24 | 0.139 | 1.792", "0.00 | 0.00 | 0.000 | 0.910", "0.25 | 0.74 | 0.049 | 0.519", "0.50 | 1.48 | 0.198 | 0.234", "0.75 | 2.21 | 0.444 | 0.059", "1.00 | 2.95 | 0.783 | 0.000", "1.39 | 4.09 | 1.455 | 0.147", "1.78 | 5.24 | (2.009) | 0.609", "2.17 | 6.39 | – | 1.410", "2.57 | 7.58 | – | 2.611"]}, "host_crystal": {"primitive_cell_Å": ["5.1136 0.0000 -0.0068", "0.0000 5.1816 0.0000", "-0.8647 0.0000 5.2237"], "supercell_matrix": [[-1, 2, -1], [1, 2, 1], [2, -1, -1]], "nearest_image_Å": 12.4, "means_over_directions_in_r²SCAN": {"optical_permittivity": 4.55, "static_permittivity": 17.6, "mean_longitudinal_optical_phonon_meV": 83}, "masses_of_one_band_and_valley_in_HSE06": {"electron": {"density_of_states": 1.6, "harmonic_mean": 1.3}, "hole": {"density_of_states": 3.1, "harmonic_mean": 2.7}}}, "notes_on_the_results": {"notes_with_values_in_HSE06_unless_they_name_another_method": ["This Lu_Hf–N_O(-1) lies 0.16 eV above the lowest that was found at that charge, which lies on site 2 of O's 2 kinds (3 Hf at a mean 2.08 Å in the crystal). The level between the two charges' lowest states, which needs a change of site, is at 1.90 eV from the valence band's edge.", "Lu_Hf–N_O(-1) is never the lowest charge (a negative U), by at least 0.17 eV: +1 and -2 are equal at 2.07 eV from the valence band's edge, though their lowest states and its own aren't all on one kind of site.", "In the search for starts this pair at -1 and -2 lay above its separated parts at every Fermi level, so there it isn't bound, and would last only while they can't move."]}, "run_times": ["HSE06 relaxation and search for lower electronic states in our DFT code, 4 runs (144 atoms): 31 to 51 s each on one H100.", "HSE06 in our DFT code: both charges' relaxations, the points of both curves, and the searches for lower electronic states (144 atoms): 286 s on one H100.", "HSE06 relaxation of the perfect supercell, and band edges in the primitive cell, in our DFT code (144 atoms): 19 s on one H200.", "HSE06 electron–phonon couplings with the band edges in our DFT code (144 atoms): 184 s on one H100.", "DD-r²SCAN in our DFT code: both charges' relaxations, the points of both curves, and the searches for lower electronic states (144 atoms): 330 s on one H100.", "DD-r²SCAN relaxation of the perfect supercell, and band edges in the primitive cell, in our DFT code (144 atoms): 17 s on one H200.", "HISS in our DFT code: both charges' relaxations, the points of both curves, and the searches for lower electronic states (144 atoms): 340 s on one H100.", "HISS relaxation of the perfect supercell, and band edges in the primitive cell, in our DFT code (144 atoms): 49 s on one H200.", "r²SCAN in our DFT code: both charges' relaxations, the points of both curves, and the searches for lower electronic states (144 atoms): 1,223 s on 32 vCPUs (AMD EPYC 9755).", "r²SCAN relaxation of the perfect supercell, and band edges in the primitive cell, in our DFT code (144 atoms): 20 s on 32 vCPUs (AMD EPYC)."]}